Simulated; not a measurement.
{"formula": "Zr3Si2", "space_group": "P4/mbm", "property": "optical response and colour of a metal", "method": {"name": "r²SCAN", "program": "dft", "known_error": "In our tests on 21 metals, its reflectance near 633 nm missed the measured one by 4 percentage points in the median, but by 19 to 28 in copper, TiN and AuAl₂, and in an earlier test by 38 in VN."}, "notes": ["The spectrum is that of independent particles, without local fields or spin–orbit coupling. The free electrons' damping isn't calculated, but taken as 0.1 eV. The transitions between bands are smeared by 0.1 eV, and their lifetimes, which would smooth peaks and dips, are left out.", "A reflectance is a flat surface's at normal incidence, and the colour is that of its mirror reflection in daylight. They and ε are means over polarisations. The film is free-standing and has that mean ε, and the sunlight is AM1.5G. The sphere is far smaller than the wavelength, and a value for a range is a mean over photon energy.", "The lowest plasmon is taken as the first energy at which ε₁ rises through zero with an ε₂ under 2, or under 5 if that zero is sharp. The strongest peak of energy loss can lie far higher. Over 8 eV ε₁ often grazes zero, so the plasmon can be many eV wide, and another zero could have counted. Its energy hasn't been tested against measurement."], "values": {"unscreened_plasma_energy_of_free_electrons_eV": 3.56, "least_unscreened_plasma_energy_over_polarisations_eV": 3.4, "polarisation_of_plasmon_and_onset": "along c", "lowest_plasmon_eV": 17.83, "interband_onset_eV": null, "reflectance_percent": {"450 nm": 44, "550 nm": 49, "633 nm": 51, "650 nm": 52}, "permittivity_at_633_nm": {"ε1": 2.8, "ε2": 19}, "interband_ε2": {"0.5 eV": 59, "0.75 eV": 33, "1 eV": 25, "1.25 eV": 19, "1.5 eV": 21, "2 eV": 18, "3 eV": 14, "5 eV": 11}, "colour_CIELAB": {"L*": 75, "a*": 0, "b*": 5, "C*": 5}, "sunlight_absorbed_by_an_opaque_piece_percent": 47, "daylight_through_a_10_nm_film_percent": 26, "width_of_hyperbolic_range_eV": 0.0, "absorption_of_a_small_sphere_in_water_um2_per_um3": {"400 to 700 nm": 14, "700 to 1350 nm": 5.9}, "mean_interband_ε2_from_800_to_2500_nm": 28}, "structure": {"cell": {"a": 7.106, "c": 3.707}, "sites": [["Zr", "2a", 0, 0, 0], ["Zr", "4h", 0.1739, 0.6739, 0.5], ["Si", "4g", 0.3781, 0.8781, 0]], "relaxed_in": "r²SCAN", "starting_structure": "a calculated one from the Materials Project"}, "ground_state": {"method": "r²SCAN", "program": "dft", "energy_above_hull_meV_per_atom": 0, "magnetic_order": "none"}, "notes_on_the_results": {"notes": ["The free electrons' plasma energy is 3.56 eV (3.4 across c and 3.9 along c). The plasmon is given for light polarised along c, where the crystal conducts best. That polarisation's ε₁ first rises through zero at 1.17 eV, but with an ε₂ of 16 that is too damped to count as a plasmon. The lowest zero that is sharp, or has little loss, is the plasmon at 17.83 eV.", "For light polarised along c, the ε₂ of the transitions between bands is already over 1 at 0.3 eV, the lowest energy that is looked at, so no onset is given. A clear window, in which it stays under 1 just above the plasmon, is looked for only where the plasmon lies under 5 eV.", "The absorption of a small sphere of it in water has no strong, clear peak between 0.5 and 5 eV, but rises to 47 μm² per μm³ by 5 eV. The sphere's plasmon needs ε₁ near −3.5 and a small ε₂.", "From 5.18 eV to 6.27 eV, ε₁ is negative for one polarisation and positive for another, and that is the widest of several such stretches. But to count as hyperbolic it has to be larger in size than ε₂ in both, and no such range is 0.05 eV wide. Within that stretch it comes nearest at 5.72 eV, where ε is 0.99 + 9.5i across c and −1.3 + 8.9i along c."]}, "run_times": {"this_property": ["r²SCAN single point with independent-particle optics (10 atoms, 288 k-points, 85 empty bands): 13 min on 4 vCPUs (AMD EPYC)."]}}